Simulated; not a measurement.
{"material": "TaPt₂ on ZnO(000-1)", "family": "contacts to zinc oxide and gallium oxide", "design": {"semiconductor": "ZnO", "face": "(000-1)", "contact": "TaPt2"}, "name": "TaPt₂ on ZnO(000-1)", "semiconductor": "ZnO", "semiconductor_face": "(000-1)", "contact": "TaPt2", "contact_structure": "relaxed from COD 1523693", "contact_space_group": "Cmcm", "spin": "none, so any magnetic order is left out", "terminating_element": null, "segregated_element": null, "method": "Periodic cells of alternating semiconductor and contact, each with two interfaces and its own orientation of the contact, which takes the strain. The learned potential PET-MAD chose each cell's endings and arrangement. Our DFT code then relaxed all but the semiconductor's middle in r²SCAN (PAW, 480 eV). A barrier joins r²SCAN's Fermi level to the bulk's HSE06 band edges through the electrostatic potential in that middle, with spin–orbit coupling in the valence edge. It is the named face's, and the interface energy is the mean of that face's and the opposite one's. The interface energy is against the bulk semiconductor and the strained contact, whose strain energy is the learned potential's, at the chemical potentials given, which are in the middle of any range that is left free, and against the pure element for any added atoms. That with no reservoir has each cell at the potentials that favour it least, of those that the two crystals allow. A relaxation has settled once its forces are under 0.12 eV/Å and the next step promises under 0.03 eV, or once they are under 0.35 eV/Å and two steps have gained under 0.03 eV.", "check_against_measurements": {"summary": "This method failed its comparison with measurements on such contacts. Against published electron barriers of 28 contacts on ZnO and β-Ga₂O₃, it was 0.57 eV off (root mean square), and 0.28 eV too low on average. The difference between two contacts was 0.75 eV off, which is worse than the 0.25 eV of predicting none, as it makes barriers vary with the metal far more than measured ones do. Compounds and interface energies are unchecked. That comparison came before the search was made to favour stoichiometric faces, and a rerun of most of its cases was still worse than predicting none. The calculated gaps of ZnO and β-Ga₂O₃ are only 2.50 and 4.19 eV, against a measured 3.35 (as quoted in Allen's thesis, University of Canterbury, 2008) and 4.88 (as quoted by Mock et al., Physical Review B 96, 245205, 2017), so hole barriers are probably too low. So these values are this method's, and aren't known to be a real contact's.", "properties": {}}, "notes": ["on this polar face the barrier is rough, as the potential's slope in the semiconductor's middle is followed in a straight line to the face", "every interface is clean and at 0 K; the search lets the outer 3 to 4 Å of each crystal mix, which for a reactive metal can take up most or all of the contact, as that may be only 11 Å thick", "the search is short and can miss the lowest arrangement, and the barriers have no image lowering or band bending", "the k-mesh is shifted to leave out the zone's centre, so states at a band's very edge aren't sampled; a negative barrier means that the Fermi level lies in the band, and its size is rough", "VASP supplied the band edges' small steps from the k-mesh to the true extrema, and the spin–orbit shift", "in choosing the cells, any more or less O than a stoichiometric face has was priced at whichever end of the semiconductor's range of chemical potentials favours it least", "the search could add or remove outer atoms, so the element that meets the contact needn't be the one that usually ends this face"], "caution": "Some of these results are doubtful; see the notes after them.", "electron_barrier_eV": 0.18, "hole_barrier_eV": 2.32, "hse06_band_gap_eV": 2.5, "interface_energy_J_per_m2": 1.12, "interface_energy_with_no_reservoir_J_per_m2": 1.4, "values_are": "means over the cells", "cells_without_a_result": 0, "barrier_standard_error_eV": 0.27, "barrier_standard_error_is": "from the 0.27 eV by which such a contact's cells usually scatter", "chemical_potentials_against_the_elements_eV": {"Zn": -1.64, "O": -1.64, "Ta": -1.23, "Pt": -0.61}, "cells": [{"contact_face": "(001)", "contact_strains_percent": [2.9, 1.6], "area_angstrom2": 63.6, "formula": "O63Pt37Ta19Zn62", "electron_barrier_eV": 0.18, "hole_barrier_eV": 2.32, "interface_energy_J_per_m2": 1.12, "rough_electron_barrier_at_the_opposite_face_eV": -0.19, "depth_of_the_deepest_atom_whose_bonding_differs_from_the_bulks_angstrom": 5.1, "k_mesh": [4, 4, 1], "largest_force_eV_per_angstrom": 0.214, "relaxation_settled": false, "thickest_mixed_layer_angstrom": 1.6, "contact_atoms": 56, "contact_atoms_over_3.6_angstrom_from_the_semiconductors": 36, "structure_from_the_learned_potential": {"lattice_angstrom": [[6.478, 5.61, 0.0], [-8.097, 2.805, 0.0], [4.021, -2.456, 38.798]], "species": ["Pt", "Ta", "Pt", "Ta", "Pt", "Pt", "Pt", "Pt", "Ta", "Pt", "Pt", "Pt", "Pt", "Pt", "Pt", "Ta", "Pt", "Ta", "Zn", "O", "O", "Zn", "Ta", "Zn", "Zn", "Zn", "O", "O", "O", "O", "O", "Zn", "O", "Zn", "Zn", "O", "Zn", "Zn", "Zn", "O", "O", "O", "O", "O", "Zn", "Zn", "Zn", "Zn", "Zn", "Zn", "Zn", "Zn", "Zn", "O", "O", "O", "O", "O", "O", "O", "Zn", "Zn", "Zn", "Zn", "Zn", "Zn", "Zn", "O", "O", "O", "O", "O", "O", "O", "Zn", "Zn", "Zn", "Zn", "Zn", "Zn", "Zn", "O", "O", "O", "O", "O", "O", "O", "Zn", "Zn", "Zn", "Zn", "Zn", "Zn", "Zn", "O", "O", "O", "O", "O", "O", "O", "Zn", "Zn", "Zn", "Zn", "Zn", "Zn", "Zn", "O", "O", "O", "O", "O", "O", "O", "Zn", "Zn", "Zn", "Zn", "Zn", "Zn", "O", "O", "O", "O", "O", "O", "O", "Zn", "Zn", "Zn", "Zn", "O", "O", "O", "O", "O", "Ta", "Zn", "Zn", "O", "Zn", "O", "Zn", "Ta", "Pt", "Ta", "Pt", "Pt", "Pt", "Pt", "Ta", "Pt", "Pt", "Pt", "Pt", "Pt", "Ta", "Pt", "Ta", "Ta", "Pt", "Ta", "Ta", "Ta", "Pt", "Pt", "Pt", "Pt", "Pt", "Pt", "Ta", "Ta", "Ta", "Pt", "Pt", "Pt", "Pt", "Pt", "Pt"], "cartesian_positions_angstrom": [[-6.302, 4.42, -15.762], [-1.983, 8.142, -15.731], [-4.167, 6.238, -15.72], [1.256, 4.363, -15.662], [3.479, 6.265, -15.643], [-0.96, 2.503, -15.646], [-1.407, 5.35, -15.641], [0.71, 7.116, -15.61], [-3.672, 3.532, -15.545], [-7.058, 3.009, -13.499], [-4.13, 1.883, -13.359], [2.721, 4.746, -13.377], [0.498, 3.079, -13.342], [-4.784, 4.801, -13.301], [-2.611, 6.766, -13.369], [-1.574, 1.143, -13.224], [-2.092, 3.959, -13.264], [0.035, 5.827, -13.124], [-5.244, 2.859, -11.442], [0.11, 6.16, -11.317], [-1.52, 1.04, -11.245], [-1.572, 8.095, -11.163], [-3.21, 5.394, -11.015], [1.579, 2.528, -11.118], [-1.259, 3.044, -11.077], [2.984, 6.054, -11.185], [3.276, 3.009, -10.205], [-6.576, 3.455, -10.215], [-2.176, 6.614, -10.017], [-2.871, 3.804, -10.064], [0.212, 3.377, -9.909], [0.605, 5.257, -9.74], [2.507, 5.545, -9.403], [-6.478, 3.676, -8.261], [3.171, 3.819, -8.34], [0.049, 5.575, -7.718], [-3.254, 3.768, -8.086], [-0.02, 3.447, -7.949], [-1.86, 0.771, -7.532], [-0.051, 0.035, -7.516], [-1.708, 2.732, -7.43], [-3.322, 5.66, -7.532], [-4.853, 2.771, -7.546], [1.721, 2.734, -7.51], [-1.662, 6.568, -8.08], [2.048, 6.478, -7.709], [-4.867, 2.825, -5.53], [-3.271, 5.644, -5.551], [-1.643, 2.826, -5.416], [0.006, 5.598, -5.586], [0.034, -0.011, -5.492], [1.669, 2.797, -5.533], [3.216, 5.593, -5.626], [-6.472, 3.745, -4.91], [3.238, 3.776, -4.899], [-3.265, 3.776, -4.916], [-1.602, 6.521, -4.956], [-1.617, 0.92, -4.912], [0.022, 3.744, -4.953], [1.602, 6.547, -4.934], [-6.478, 3.74, -2.929], [3.239, 3.74, -2.929], [-3.239, 3.74, -2.929], [-1.619, 6.545, -2.929], [-1.619, 0.935, -2.929], [0.0, 3.74, -2.929], [1.619, 6.545, -2.929], [-4.858, 2.805, -2.296], [-3.239, 5.61, -2.296], [-1.619, 2.805, -2.296], [0.0, 5.61, -2.296], [0.0, 0.0, -2.296], [1.619, 2.805, -2.296], [3.239, 5.61, -2.296], [-4.858, 2.805, -0.316], [-3.239, 5.61, -0.316], [-1.619, 2.805, -0.316], [0.0, 5.61, -0.316], [0.0, 0.0, -0.316], [1.619, 2.805, -0.316], [3.239, 5.61, -0.316], [-6.478, 3.74, 0.316], [3.239, 3.74, 0.316], [-3.239, 3.74, 0.316], [-1.619, 6.545, 0.316], [-1.619, 0.935, 0.316], [0.0, 3.74, 0.316], [1.619, 6.545, 0.316], [-6.478, 3.74, 2.296], [3.239, 3.74, 2.296], [-3.239, 3.74, 2.296], [-1.619, 6.545, 2.296], [-1.619, 0.935, 2.296], [0.0, 3.74, 2.296], [1.619, 6.545, 2.296], [-4.858, 2.805, 2.929], [-3.239, 5.61, 2.929], [-1.619, 2.805, 2.929], [0.0, 5.61, 2.929], [0.0, 0.0, 2.929], [1.619, 2.805, 2.929], [3.239, 5.61, 2.929], [-4.806, 2.788, 4.878], [-3.222, 5.645, 4.924], [-1.598, 2.784, 4.881], [-0.055, 5.656, 4.923], [-0.01, -0.062, 4.899], [1.654, 2.816, 4.897], [3.181, 5.573, 4.898], [-6.466, 3.714, 5.403], [3.254, 3.749, 5.654], [-3.209, 3.757, 5.49], [-1.646, 6.549, 5.716], [-1.658, 0.888, 5.469], [0.016, 3.76, 5.427], [1.606, 6.546, 5.591], [-6.349, 3.655, 7.324], [0.018, 3.736, 7.379], [-3.053, 3.69, 7.436], [-1.558, 0.918, 7.389], [1.506, 6.653, 7.544], [3.236, 3.606, 7.633], [3.149, 5.682, 8.444], [-1.508, 2.715, 8.018], [1.567, 2.716, 8.016], [-4.754, 2.891, 8.114], [0.056, 0.133, 8.131], [0.004, 5.558, 8.129], [-3.325, 5.468, 8.411], [-1.691, 6.584, 7.81], [0.421, 1.7, 9.395], [-4.274, 4.154, 9.758], [-0.121, 5.159, 10.047], [-3.174, 2.512, 10.436], [-6.042, 4.185, 10.612], [-0.684, 6.823, 10.621], [-0.064, 3.319, 10.512], [5.03, 5.752, 10.701], [3.361, 6.286, 10.263], [-6.187, 2.503, 11.635], [-2.314, 6.957, 11.608], [2.113, 5.619, 11.539], [-1.684, 3.202, 11.624], [-2.961, 4.953, 11.679], [1.399, 2.868, 11.765], [-2.997, 4.896, 13.572], [-2.291, 1.993, 13.772], [2.019, 5.731, 13.565], [-0.686, 6.748, 13.771], [4.625, 4.821, 13.869], [-5.019, 2.863, 13.836], [-0.22, 3.821, 13.728], [0.304, 1.092, 13.988], [2.542, 2.903, 13.943], [2.754, 6.947, 16.062], [-2.074, 5.982, 16.091], [0.714, 5.132, 15.975], [-4.225, 4.218, 16.129], [-1.51, 3.212, 16.048], [5.509, 6.076, 16.202], [0.191, 7.782, 16.127], [3.431, 4.104, 16.159], [1.082, 2.266, 16.213], [1.919, 5.784, 18.426], [-2.916, 4.858, 18.453], [0.32, 1.099, 18.512], [-0.66, 6.66, 18.476], [2.589, 2.921, 18.504], [-2.27, 1.999, 18.411], [-5.035, 2.858, 18.476], [4.687, 4.734, 18.52], [-0.177, 3.819, 18.39], [-6.325, 2.225, 20.834], [3.408, 4.082, 20.822], [-1.44, 3.149, 20.748], [0.639, 5.142, 20.774], [-4.2, 4.216, 20.813], [-0.95, 0.466, 20.877], [-3.737, 1.343, 20.755], [-2.115, 6.021, 20.827], [1.128, 2.27, 20.856]]}, "structure_relaxed_in_r2scan": {"lattice_angstrom": [[6.478, 5.61, 0.0], [-8.097, 2.805, 0.0], [3.563, -2.222, 38.751]], "species": ["Pt", "Ta", "Pt", "Ta", "Pt", "Pt", "Pt", "Pt", "Ta", "Pt", "Pt", "Pt", "Pt", "Pt", "Pt", "Ta", "Pt", "Ta", "Zn", "O", "O", "Zn", "Ta", "Zn", "Zn", "Zn", "O", "O", "O", "O", "O", "Zn", "O", "Zn", "Zn", "O", "Zn", "Zn", "Zn", "O", "O", "O", "O", "O", "Zn", "Zn", "Zn", "Zn", "Zn", "Zn", "Zn", "Zn", "Zn", "O", "O", "O", "O", "O", "O", "O", "Zn", "Zn", "Zn", "Zn", "Zn", "Zn", "Zn", "O", "O", "O", "O", "O", "O", "O", "Zn", "Zn", "Zn", "Zn", "Zn", "Zn", "Zn", "O", "O", "O", "O", "O", "O", "O", "Zn", "Zn", "Zn", "Zn", "Zn", "Zn", "Zn", "O", "O", "O", "O", "O", "O", "O", "Zn", "Zn", "Zn", "Zn", "Zn", "Zn", "Zn", "O", "O", "O", "O", "O", "O", "O", "Zn", "Zn", "Zn", "Zn", "Zn", "Zn", "O", "O", "O", "O", "O", "O", "O", "Zn", "Zn", "Zn", "Zn", "O", "O", "O", "O", "O", "Ta", "Zn", "Zn", "O", "Zn", "O", "Zn", "Ta", "Pt", "Ta", "Pt", "Pt", "Pt", "Pt", "Ta", "Pt", "Pt", "Pt", "Pt", "Pt", "Ta", "Pt", "Ta", "Ta", "Pt", "Ta", "Ta", "Ta", "Pt", "Pt", "Pt", "Pt", "Pt", "Pt", "Ta", "Ta", "Ta", "Pt", "Pt", "Pt", "Pt", "Pt", "Pt"], "cartesian_positions_angstrom": [[-6.061, 4.361, -15.783], [-1.665, 8.01, -15.695], [-3.955, 6.144, -15.773], [1.582, 4.244, -15.538], [3.733, 6.221, -15.502], [-0.77, 2.488, -15.583], [-1.215, 5.343, -15.606], [0.917, 7.061, -15.513], [-3.401, 3.431, -15.549], [-6.932, 3.193, -13.415], [-4.013, 2.029, -13.286], [2.803, 4.905, -13.168], [0.582, 3.233, -13.228], [-4.676, 4.924, -13.274], [-2.607, 6.903, -13.374], [-1.415, 1.254, -13.194], [-2.013, 4.098, -13.204], [0.04, 5.914, -13.143], [-5.281, 2.509, -11.273], [0.152, 6.191, -11.304], [-1.357, 1.129, -11.201], [-1.589, 7.982, -11.176], [-3.29, 5.278, -10.955], [1.597, 2.106, -11.152], [-1.17, 3.159, -11.035], [3.195, 6.498, -11.013], [3.2, 2.769, -10.082], [-6.606, 3.223, -10.107], [-2.308, 6.591, -10.037], [-2.82, 3.721, -10.006], [0.384, 3.346, -9.972], [1.42, 4.677, -10.894], [2.602, 5.481, -9.462], [-6.51, 3.695, -8.201], [3.195, 3.776, -8.316], [-0.014, 5.574, -7.556], [-3.231, 3.719, -8.037], [0.034, 3.635, -8.087], [-1.887, 0.778, -7.573], [-0.081, 0.004, -7.511], [-1.616, 2.736, -7.466], [-3.298, 5.626, -7.517], [-4.86, 2.733, -7.554], [1.702, 2.746, -7.487], [-1.642, 6.542, -8.133], [1.808, 6.404, -7.908], [-4.862, 2.79, -5.551], [-3.278, 5.64, -5.546], [-1.624, 2.818, -5.467], [-0.015, 5.597, -5.552], [0.014, -0.017, -5.508], [1.647, 2.79, -5.532], [3.201, 5.597, -5.673], [-6.47, 3.723, -4.906], [3.225, 3.782, -4.898], [-3.261, 3.756, -4.917], [-1.626, 6.524, -4.914], [-1.628, 0.921, -4.905], [0.015, 3.735, -4.914], [1.611, 6.528, -4.916], [-6.478, 3.74, -2.929], [3.239, 3.74, -2.929], [-3.239, 3.74, -2.929], [-1.619, 6.545, -2.929], [-1.619, 0.935, -2.929], [0.0, 3.74, -2.929], [1.619, 6.545, -2.929], [-4.858, 2.805, -2.296], [-3.239, 5.61, -2.296], [-1.619, 2.805, -2.296], [0.0, 5.61, -2.296], [0.0, 0.0, -2.296], [1.619, 2.805, -2.296], [3.239, 5.61, -2.296], [-4.858, 2.805, -0.316], [-3.239, 5.61, -0.316], [-1.619, 2.805, -0.316], [0.0, 5.61, -0.316], [0.0, 0.0, -0.316], [1.619, 2.805, -0.316], [3.239, 5.61, -0.316], [-6.478, 3.74, 0.316], [3.239, 3.74, 0.316], [-3.239, 3.74, 0.316], [-1.619, 6.545, 0.316], [-1.619, 0.935, 0.316], [0.0, 3.74, 0.316], [1.619, 6.545, 0.316], [-6.478, 3.74, 2.296], [3.239, 3.74, 2.296], [-3.239, 3.74, 2.296], [-1.619, 6.545, 2.296], [-1.619, 0.935, 2.296], [0.0, 3.74, 2.296], [1.619, 6.545, 2.296], [-4.858, 2.805, 2.929], [-3.239, 5.61, 2.929], [-1.619, 2.805, 2.929], [0.0, 5.61, 2.929], [0.0, 0.0, 2.929], [1.619, 2.805, 2.929], [3.239, 5.61, 2.929], [-4.803, 2.794, 4.881], [-3.206, 5.655, 4.936], [-1.604, 2.793, 4.89], [-0.067, 5.666, 4.933], [-0.009, -0.07, 4.911], [1.656, 2.818, 4.904], [3.181, 5.569, 4.898], [-6.466, 3.715, 5.388], [3.258, 3.746, 5.648], [-3.214, 3.766, 5.491], [-1.644, 6.554, 5.738], [-1.658, 0.891, 5.446], [0.017, 3.765, 5.41], [1.607, 6.547, 5.57], [-6.336, 3.653, 7.314], [0.013, 3.747, 7.37], [-3.081, 3.704, 7.456], [-1.574, 0.914, 7.368], [1.501, 6.653, 7.528], [3.238, 3.606, 7.635], [3.146, 5.663, 8.384], [-1.521, 2.723, 7.958], [1.566, 2.716, 7.978], [-4.76, 2.882, 8.11], [0.051, 0.158, 8.109], [0.014, 5.554, 8.131], [-3.334, 5.474, 8.444], [-1.676, 6.606, 7.955], [0.431, 1.704, 9.375], [-4.24, 4.193, 9.864], [-0.106, 5.156, 10.07], [-3.146, 2.512, 10.402], [-6.065, 4.15, 10.601], [-0.776, 6.826, 10.511], [-0.062, 3.31, 10.477], [4.97, 5.717, 10.648], [3.333, 6.29, 10.205], [-6.261, 2.447, 11.602], [-2.33, 6.971, 11.655], [2.072, 5.621, 11.469], [-1.679, 3.193, 11.608], [-3.016, 4.914, 11.656], [1.364, 2.82, 11.768], [-3.063, 4.884, 13.557], [-2.34, 1.963, 13.729], [1.967, 5.666, 13.523], [-0.699, 6.707, 13.747], [4.582, 4.804, 13.881], [-5.101, 2.921, 13.804], [-0.259, 3.788, 13.693], [0.267, 1.034, 13.948], [2.504, 2.946, 13.941], [2.916, 6.61, 15.966], [-1.888, 5.671, 16.049], [0.878, 4.845, 15.95], [-3.962, 3.912, 16.122], [-1.394, 2.997, 16.003], [5.733, 5.771, 16.208], [0.316, 7.59, 16.084], [3.517, 3.904, 16.19], [1.334, 1.909, 16.201], [1.792, 5.853, 18.383], [-3.05, 4.938, 18.471], [0.175, 1.186, 18.512], [-0.925, 6.88, 18.434], [2.313, 3.17, 18.515], [-2.558, 2.216, 18.327], [-5.323, 3.095, 18.473], [4.41, 4.957, 18.545], [-0.456, 4.024, 18.332], [-6.2, 1.978, 20.814], [3.555, 3.836, 20.859], [-1.344, 2.953, 20.696], [0.914, 4.763, 20.697], [-3.904, 3.852, 20.835], [-0.687, 0.103, 20.902], [-3.491, 0.956, 20.694], [-1.844, 5.677, 20.873], [1.431, 1.844, 20.843]]}}], "notes_on_the_results": {"notes": ["in cell 1 one or more of the contact's atoms have at least four O neighbours, as in their oxide, which the mixed layer's thickness can miss; the barrier is that of this reacted interface", "the relaxation of cell 1 stopped before it had settled, so those values aren't a fully relaxed interface's", "at electron barriers under 0.37 eV the Fermi level is inside r²SCAN's own conduction band, whose electrons may hold the barrier up", "in its cell the two crystals have mixed, so the interface isn't abrupt: the barrier there is that of the mixed layer found, and not of the contact's own crystal and face, and the interface energy includes the heat of that reaction, as far as this thin cell and short search let it go", "the search could add or remove atoms at the chemical potentials given, as if from a reservoir, and the interface energy includes what that gained; had the two crystals been their only source, with pure elements left over, the same cells would give 1.40 J/m², or less if those elements reacted in turn"]}, "run_times": ["structure search with the learned potential PET-MAD (181 atoms): 574 s on 16 vCPUs (AMD EPYC).", "r²SCAN relaxation in our DFT code (181 atoms): 1,368 s on 16 vCPUs (Intel Xeon).", "r²SCAN single point in our DFT code (181 atoms): 2,151 s on 16 vCPUs (Intel Xeon)."]}